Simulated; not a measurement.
{"material": "amorphous B₅₉N₄₁ at 3.486 g/cm³", "family": "covalent amorphous films", "design": {"base": "B", "second": "N", "second_percent": 41, "third": null, "third_percent": 0, "fourth": null, "fourth_percent": 0, "packing": 103}, "nominal_atomic_percent": {"B": 59.0, "N": 41.0}, "method": "One cell of this glass, which learned potentials quenched from the melt and DFT then relaxed. One cell's values scatter about the glass's. Springs hindered gas molecules from forming while it was hot, and where there is Si they also hinder any O from bonding to C or H. The density is an input. So fast a quench leaves far more dangling bonds than a real film has, and the composition may really crystallise or unmix. VASP then calculated the cells in r²SCAN+rVV10 at one k-point, without spin. A cell counts as relaxed if no force is over 0.15 eV/Å. A learned potential proposes how the ions follow a strain or a field, and directions in which it slides are pinned. That can leave one cell's modulus a fifth too high. The moduli are Voigt's averages, an upper bound. Neighbours are counted within 0.4 Å of the sum of their covalent radii but not across four-membered rings, and their means are over the atoms other than hydrogen. The mean bond length averages each kind of bond's median, and leaves out bonds to hydrogen. The formation energy is from the elements' crystals and molecules, whose runs had their own cutoff and k-meshes, with no correction. The electrons' responses are plain r²SCAN's. The spectrum is of independent electrons on a finer mesh, with the empty bands raised by HSE06's shift. The index is at 633 nm, from ε∞ in a finite field, with that spectrum's dispersion. A defect's absorption can pull a cell's index below √ε∞.", "check_against_measurements": {"summary": "Against measurements on deposited films, at their measured densities, this method's mean error, and its root-mean-square error in a change, were: Young's modulus 15% high and 31% (9 cases, and 4 with no value); index 31% high and 76% (10 cases, and 7 with no value); dielectric constant κ 4% low and 23% (13 cases, and 1 with no value). Over amorphous materials of all sorts, they were 1% high and 2% for 50 bond lengths, and 1% high and 13% for 53 coordination numbers. The index did no better than predicting no change. No formation energy or thermal conductivity was compared.", "properties": {"Young's modulus": {"bar": "missed, with an error in a change of 31%, against a bar of 22% and 143% for predicting no change", "least_change_taken_as_resolved": "37%"}, "dielectric constant κ": {"bar": "missed, with an error in a change of 23%, against a bar of 15% and 40% for predicting no change", "least_change_taken_as_resolved": "27%"}, "mean bond length": {"bar": "missed, with an error in a change of 2.7% among films, against a bar of 2% and 22% for predicting no change", "least_change_taken_as_resolved": "4%"}, "mean coordination number": {"bar": "missed, with an error in a change of 13% (15% among films), against a bar of 10% and 69% for predicting no change", "least_change_taken_as_resolved": "17%"}}, "failed": {"refractive index": "an error in a change of 76%, against a bar of 3.5% and 18% for predicting no change"}}, "atoms_in_the_cell": {"B": 59, "N": 41}, "density_g_per_cm3": 3.486, "youngs_modulus_gpa": 732.212, "mean_coordination": 4.34, "mean_bond_length_angstrom": 1.59, "formation_energy_ev_per_atom": -0.483, "pressure_gpa": 41.628, "static_dielectric_constant": 10.725, "refractive_index": 2.739, "bulk_modulus_gpa": 436.445, "shear_modulus_gpa": 299.992, "electronic_dielectric_constant": 6.631, "hse06_gap_between_levels_at_gamma_ev": 1.861, "failures": [], "structure_from_the_learned_potential": {"cubic_cell_side_angstrom": 8.327, "positions_angstrom": {"B": [[0.225, 0.564, 7.604], [5.234, 6.694, 6.561], [0.182, 0.028, 1.595], [1.756, 3.751, 1.449], [1.264, 4.097, 7.835], [1.807, 0.339, 5.663], [3.333, 4.922, 2.783], [3.585, 2.421, 2.683], [2.622, 0.414, 3.253], [7.145, 0.701, 3.391], [6.647, 6.969, 4.711], [2.464, 7.947, 0.297], [7.823, 4.613, 1.269], [0.806, 6.064, 1.118], [8.059, 7.313, 5.728], [2.903, 5.732, 0.831], [7.157, 2.569, 2.108], [5.613, 1.736, 6.723], [4.856, 3.651, 4.29], [1.86, 2.411, 2.508], [5.169, 3.063, 0.289], [7.681, 2.75, 7.701], [1.975, 7.248, 2.692], [3.293, 3.205, 0.468], [2.324, 3.045, 3.966], [0.294, 1.872, 1.496], [1.344, 7.107, 5.144], [3.904, 2.096, 6.699], [1.231, 6.185, 7.104], [0.346, 1.452, 5.459], [1.901, 2.486, 5.534], [6.571, 2.631, 5.674], [4.668, 5.63, 4.521], [5.567, 4.878, 1.981], [7.308, 6.887, 8.196], [6.357, 0.898, 0.66], [2.714, 1.186, 7.879], [7.137, 4.449, 3.775], [5.184, 1.026, 3.311], [5.773, 5.07, 7.735], [0.234, 4.041, 5.759], [3.913, 0.811, 1.101], [1.059, 1.039, 2.819], [4.226, 7.098, 2.694], [0.724, 2.792, 3.873], [2.563, 4.766, 5.407], [4.512, 0.59, 7.268], [8.139, 6.929, 3.822], [3.848, 7.854, 5.032], [1.726, 2.484, 0.139], [3.471, 1.973, 5.024], [4.411, 4.643, 6.762], [4.985, 7.089, 0.51], [6.218, 4.735, 6.108], [7.727, 4.974, 6.842], [1.079, 5.042, 3.476], [6.469, 0.8, 5.756], [3.516, 6.4, 6.927], [6.847, 6.666, 2.258]], "N": [[4.01, 0.279, 2.549], [1.605, 5.524, 8.297], [3.531, 6.783, 0.044], [6.877, 3.981, 2.319], [0.841, 4.801, 1.991], [0.054, 1.443, 3.947], [5.056, 0.246, 0.334], [4.045, 3.348, 7.52], [0.42, 1.894, 8.303], [6.297, 1.409, 2.305], [2.377, 4.539, 3.898], [0.154, 4.138, 4.232], [4.153, 2.324, 1.301], [1.732, 0.124, 7.308], [1.677, 3.801, 6.244], [6.305, 2.166, 8.097], [7.854, 0.41, 6.213], [3.043, 6.295, 2.248], [7.63, 6.084, 1.084], [1.353, 7.475, 1.315], [7.934, 2.719, 6.15], [4.089, 6.864, 4.136], [6.104, 0.196, 4.41], [4.727, 4.694, 3.22], [4.024, 4.498, 5.36], [7.584, 8.321, 0.325], [8.132, 6.449, 6.998], [7.672, 7.844, 2.722], [2.214, 6.147, 6.043], [4.488, 2.251, 3.877], [5.411, 6.588, 1.881], [1.187, 6.545, 3.743], [6.224, 3.745, 4.816], [3.112, 4.365, 1.34], [2.976, 0.611, 4.72], [5.909, 6.557, 7.815], [5.474, 4.431, 0.614], [8.07, 4.112, 8.11], [5.798, 6.024, 5.442], [4.255, 7.728, 6.385], [7.044, 5.966, 3.571]]}}, "structure_relaxed_by_dft": {"cubic_cell_side_angstrom": 8.327, "positions_angstrom": {"B": [[0.208, 0.563, 7.604], [5.181, 6.591, 6.569], [0.182, 0.016, 1.6], [1.734, 3.877, 1.47], [1.255, 4.115, 7.841], [1.825, 0.341, 5.648], [3.338, 4.921, 2.788], [3.525, 2.35, 2.693], [2.58, 0.366, 3.259], [7.136, 0.686, 3.402], [6.602, 6.976, 4.713], [2.449, 7.945, 0.289], [7.821, 4.629, 1.278], [0.799, 6.108, 1.118], [8.026, 7.313, 5.709], [2.917, 5.737, 0.816], [7.155, 2.544, 2.093], [5.606, 1.888, 6.755], [4.855, 3.639, 4.272], [1.742, 2.538, 2.387], [5.198, 3.07, 0.32], [7.692, 2.743, 7.715], [2.016, 7.213, 2.725], [3.332, 3.208, 0.467], [2.304, 3.024, 3.909], [0.301, 1.835, 1.536], [1.301, 7.142, 5.138], [3.837, 2.019, 6.783], [1.227, 6.212, 7.095], [0.309, 1.469, 5.47], [1.86, 2.49, 5.472], [6.541, 2.529, 5.613], [4.665, 5.613, 4.51], [5.577, 4.884, 1.978], [7.3, 6.896, 8.187], [6.371, 0.897, 0.69], [2.703, 1.233, 7.91], [7.128, 4.432, 3.77], [5.165, 1.018, 3.29], [5.865, 5.051, 7.709], [0.184, 4.03, 5.779], [3.962, 0.808, 1.057], [1.096, 1.109, 2.845], [4.224, 7.083, 2.683], [0.682, 2.791, 3.864], [2.564, 4.764, 5.417], [4.847, 0.54, 7.137], [8.157, 6.912, 3.879], [3.914, 7.841, 5.005], [1.688, 2.511, 0.317], [3.462, 1.947, 5.081], [4.478, 4.564, 6.753], [5.002, 7.077, 0.501], [6.239, 4.701, 6.021], [7.667, 4.98, 6.882], [1.082, 5.046, 3.503], [6.446, 0.867, 5.702], [3.491, 6.522, 6.9], [6.867, 6.67, 2.27]], "N": [[4.017, 0.26, 2.495], [1.591, 5.549, 8.295], [3.524, 6.805, 0.038], [6.9, 3.97, 2.306], [0.837, 4.875, 2.006], [0.022, 1.449, 3.949], [5.103, 0.229, 0.299], [4.038, 3.346, 7.531], [0.426, 1.884, 0.001], [6.29, 1.389, 2.313], [2.387, 4.504, 3.893], [0.148, 4.139, 4.252], [4.14, 2.298, 1.313], [1.733, 0.145, 7.316], [1.654, 3.801, 6.267], [6.326, 2.19, 8.168], [7.845, 0.419, 6.226], [3.049, 6.271, 2.226], [7.629, 6.102, 1.074], [1.375, 7.503, 1.333], [7.919, 2.705, 6.18], [4.079, 6.829, 4.123], [6.07, 0.159, 4.397], [4.725, 4.685, 3.204], [4.02, 4.471, 5.374], [7.591, 8.316, 0.341], [8.125, 6.438, 6.986], [7.701, 7.841, 2.749], [2.227, 6.169, 6.05], [4.44, 2.247, 3.87], [5.428, 6.582, 1.876], [1.201, 6.528, 3.754], [6.217, 3.748, 4.799], [3.114, 4.359, 1.326], [3.019, 0.568, 4.731], [5.914, 6.537, 7.806], [5.479, 4.445, 0.601], [8.071, 4.115, 8.124], [5.792, 6.009, 5.431], [4.289, 7.731, 6.372], [7.047, 5.956, 3.578]]}}, "run_times": ["melt and quenches on learned NEPs in LAMMPS, and an anneal on PET-MAD-S 1.6, 6 runs (100 atoms): 6,268 to 6,627 s each on 4 vCPUs (AMD EPYC).", "r²SCAN+rVV10 relaxation in VASP, 3 runs (100 atoms): 311 to 751 s each on 16 vCPUs (AMD EPYC, Intel Xeon).", "r²SCAN response to a field in VASP, 3 runs (100 atoms): 293 to 571 s each on 16 vCPUs (AMD EPYC, Intel Xeon).", "r²SCAN+rVV10 force constants in VASP, 3 runs (100 atoms): 359 to 750 s each on 16 vCPUs (AMD EPYC, Intel Xeon).", "r²SCAN+rVV10 elastic constants in VASP, 3 runs (100 atoms): 509 to 728 s each on 16 vCPUs (AMD EPYC, Intel Xeon).", "HSE06 levels in VASP, 3 runs (100 atoms): 37 to 58 s each on 16 vCPUs (AMD EPYC, Intel Xeon).", "r²SCAN optical spectrum in VASP, 3 runs (100 atoms): 115 to 197 s each on 16 vCPUs (AMD EPYC, Intel Xeon)."]}